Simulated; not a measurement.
{"material": "amorphous Ga₀.₈Nd₀.₂O₁.₅ on monolayer WSe₂", "family": "amorphous insulators on monolayer channels", "design": {"channel": "WSe2", "host": "Ga", "guest": "Nd", "share": 0.2, "nitrogen": 0}, "what": "one periodic stack of amorphous Ga₀.₈Nd₀.₂O₁.₅ and monolayer WSe₂, with two interfaces", "formula": "Ga43Nd11W12H8O85Se24", "method": "A stack is periodic, with one perfect trigonal prismatic sheet of 12 formula units between the two faces of a film of the insulator. The film was melted and quenched alone by the learned potential PET-MAD, with every mass set to 25 u, and four hydrogens on each face, which extra anions balance (two H₂O in an oxide). Restraints kept it within 21 Å, the anions apart, and each hydrogen on an anion near its face. That potential, with D3's dispersion, laid the sheet on the film and set the stack's height. Then r²SCAN+rVV10 relaxed its atoms for up to about eight steps at Γ, and r²SCAN at one other k-point lined up the sheet and the film's middle by the potentials at their atoms. The insulator's edges are medians over 6 cells of the glass alone, which PET-MAD quenched and r²SCAN relaxed. They are from PBE0 with 1/ε∞ of exact exchange, in one snapshot of PET-MAD's zero-point and 300 K vibrations. The sheet is cut from the 2H crystal, as r²SCAN+rVV10 relaxes that. Its edges are the free sheet's in HSE06, each moved as spin–orbit coupling moves r²SCAN's. The code is our DFT code, but for the crystal, the spin–orbit shifts and the glass's ε∞, which are VASP's.", "check_against_measurements": {"summary": "This method failed its check, against 20 barriers for holes by photoemission on MoS₂ and WS₂ of one or more layers. A change of insulator was 1.31 eV off (root mean square), where 0.5 was allowed and predicting no change gives 1.28. The values were 1.0 eV off, and the worst, one each of TiO₂ and ZnO, 2.5 eV. Three changes of channel on silica were 0.95 eV off, against 0.57. Six conduction edges by internal photoemission were from 0.4 eV too low to 1.4 eV too high. These figures are from before hydrogen was tethered to the anions in the melt. The channel's gap, which the barrier for electrons subtracts, is unchecked, as are the density, the permittivity and the bonds.", "properties": {}}, "known_limit": "Where our DFT code holds a lanthanide's 4f shell in the core, it uses pslibrary's PAW files with an added f projector. That projector was set by agreement with VASP, so a repeat in VASP isn't wholly independent.", "caveats": ["The barriers rest on the dipoles of the film's faces, which the potential and the assumed amount of hydrogen set, and the standard errors leave that out. The potential feels no long-range field, and nothing keeps a film unpolarised. So a stack's barriers are for the film's middle, between faces whose own can differ by 2 eV. An insulator that is grown on a sheet may meet it quite differently, and its screening of the sheet's gap isn't included.", "A stack has a gap if r²SCAN gives it over 0.3 eV at its one k-point. The others are averaged in, and the mean is unsound if they are the majority.", "The learned potential treated Nd as La. DFT has Nd with its 4f shell in the core, so the edges leave out any 4f levels.", "By our own rule, a cell is partly crystallised if its cations' strongest Bragg peak is over half a perfect crystal's. Glassy ones have 0.15 to 0.4 of it, and some lie between.", "The hybrid's gaps of these glasses can miss those of real films by about 2 eV either way. Silica's is 9.9 eV against a measured 8.9 (Afanas'ev and Stesmans, 2000).", "The quick quench leaves defects in some films, such as molecules of water, or silicon with under four anions."], "this_stack": {"electron_barrier_ev": 0.342, "hole_barrier_ev": 2.917, "r2scan_gap_at_one_k_point_ev": 1.763}, "mean_of_all_stacks": {"electron_barrier_ev": 0.267, "hole_barrier_ev": 2.991, "percent_with_a_gap": 100.0}, "partly_crystallised": false, "strongest_bragg_peak_of_the_cations": 0.226, "closest_pair_across_without_hydrogen": {"atoms": "Se–O", "angstrom": 3.0}, "hydrogens_on_no_anion": 0, "oxygens_with_two_or_more_hydrogens": 0, "quench_ps": 14.7, "structure_from_learned_potential": {"lattice_angstrom": [[11.424, 0.0, 0.0], [-5.712, 9.894, 0.0], [0.0, 0.0, 25.374]], "sites_fractional": [["W", 0.1575, 0.6426, 0.07], ["Se", 0.8221, 0.3079, 0.0055], ["Se", 0.823, 0.3095, 0.1362], ["W", 0.3226, 0.9741, 0.0724], ["Se", 0.9891, 0.6427, 0.0049], ["Se", 0.9924, 0.6428, 0.1348], ["W", 0.1557, 0.1433, 0.072], ["Se", 0.8207, 0.8075, 0.0064], ["Se", 0.8221, 0.8081, 0.1372], ["W", 0.3222, 0.4763, 0.0708], ["Se", 0.9892, 0.141, 0.0058], ["Se", 0.9885, 0.1424, 0.1368], ["W", 0.4885, 0.8087, 0.0712], ["Se", 0.1557, 0.4748, 0.0047], ["Se", 0.1557, 0.4758, 0.1361], ["W", 0.4886, 0.309, 0.0718], ["Se", 0.1557, 0.9754, 0.0078], ["Se", 0.1553, 0.9754, 0.1375], ["W", 0.6548, 0.642, 0.0716], ["Se", 0.3222, 0.3084, 0.0058], ["Se", 0.3227, 0.3106, 0.1371], ["W", 0.8221, 0.9748, 0.0714], ["Se", 0.4895, 0.6428, 0.0054], ["Se", 0.4881, 0.6419, 0.1368], ["W", 0.6556, 0.1412, 0.0715], ["Se", 0.3237, 0.8106, 0.005], ["Se", 0.3218, 0.8069, 0.1373], ["W", 0.823, 0.4758, 0.0705], ["Se", 0.4879, 0.1414, 0.0073], ["Se", 0.4895, 0.1423, 0.1372], ["W", 0.988, 0.808, 0.0713], ["Se", 0.6551, 0.4754, 0.0058], ["Se", 0.6563, 0.4754, 0.1363], ["W", 0.9896, 0.3086, 0.0708], ["Se", 0.6562, 0.9753, 0.0057], ["Se", 0.6553, 0.9748, 0.1369], ["O", 0.2438, 0.0616, 0.3213], ["Nd", 0.0145, 0.2103, 0.6809], ["O", 0.4265, 0.0196, 0.5311], ["O", 0.4996, 0.8657, 0.6322], ["Ga", 0.7764, 0.1631, 0.5858], ["O", 0.8057, 0.6918, 0.3367], ["Ga", 0.5421, 0.4216, 0.2804], ["O", 0.4062, 0.1534, 0.6242], ["O", 0.5082, 0.9146, 0.389], ["O", 0.1465, 0.1319, 0.6249], ["O", 0.4869, 0.0088, 0.7235], ["O", 0.0462, 0.7383, 0.3319], ["O", 0.2284, 0.7576, 0.6657], ["Ga", 0.6135, 0.8461, 0.4292], ["Ga", 0.0535, 0.1076, 0.5587], ["Ga", 0.905, 0.9424, 0.8449], ["O", 0.655, 0.6483, 0.5157], ["Nd", 0.303, 0.8075, 0.4587], ["Ga", 0.8858, 0.2087, 0.8099], ["O", 0.4878, 0.7665, 0.4819], ["O", 0.3046, 0.6858, 0.305], ["O", 0.2092, 0.6283, 0.4023], ["Ga", 0.1963, 0.0977, 0.7757], ["O", 0.7671, 0.2526, 0.5269], ["O", 0.3051, 0.7432, 0.5547], ["O", 0.1684, 0.9131, 0.5995], ["O", 0.0312, 0.3025, 0.7643], ["O", 0.9604, 0.985, 0.337], ["O", 0.4105, 0.5428, 0.5688], ["Ga", 0.1334, 0.139, 0.3317], ["Ga", 0.6245, 0.8996, 0.7953], ["Ga", 0.0747, 0.8909, 0.4747], ["Ga", 0.7772, 0.8342, 0.7037], ["Ga", 0.1445, 0.5837, 0.6952], ["Ga", 0.3189, 0.2083, 0.6742], ["O", 0.7758, 0.9982, 0.4175], ["O", 0.4904, 0.1785, 0.358], ["O", 0.0251, 0.3035, 0.3777], ["Nd", 0.2862, 0.0771, 0.892], ["Ga", 0.589, 0.2806, 0.6448], ["O", 0.9145, 0.8012, 0.4362], ["Ga", 0.6072, 0.097, 0.3615], ["O", 0.0358, 0.4587, 0.4881], ["O", 0.2208, 0.8135, 0.7722], ["O", 0.2942, 0.621, 0.7388], ["O", 0.6505, 0.464, 0.4296], ["Nd", 0.8058, 0.6349, 0.5965], ["O", 0.2237, 0.2367, 0.7302], ["Ga", 0.3057, 0.9115, 0.7114], ["O", 0.9802, 0.5239, 0.725], ["O", 0.9723, 0.4909, 0.3205], ["O", 0.621, 0.5976, 0.2543], ["O", 0.628, 0.4558, 0.7938], ["Ga", 0.4793, 0.9051, 0.5641], ["O", 0.9659, 0.2237, 0.5843], ["O", 0.9481, 0.9763, 0.6949], ["O", 0.2194, 0.0138, 0.7055], ["Ga", 0.4478, 0.4056, 0.5873], ["O", 0.4972, 0.5564, 0.7414], ["Ga", 0.3053, 0.0706, 0.5634], ["O", 0.7309, 0.4965, 0.6813], ["Ga", 0.7516, 0.9094, 0.5951], ["O", 0.861, 0.6095, 0.2353], ["O", 0.694, 0.7539, 0.6364], ["O", 0.4629, 0.8101, 0.8283], ["Ga", 0.633, 0.6256, 0.8015], ["Ga", 0.4635, 0.8384, 0.3165], ["Ga", 0.6415, 0.3511, 0.3797], ["O", 0.6791, 0.1877, 0.6414], ["Ga", 0.9849, 0.5031, 0.8007], ["O", 0.1961, 0.2941, 0.2944], ["O", 0.7058, 0.2428, 0.4105], ["O", 0.6308, 0.6995, 0.4094], ["O", 0.9616, 0.7495, 0.6675], ["Ga", 0.9811, 0.572, 0.512], ["O", 0.9748, 0.9234, 0.9074], ["O", 0.3513, 0.4564, 0.4623], ["O", 0.0402, 0.941, 0.799], ["O", 0.1143, 0.2433, 0.505], ["O", 0.7688, 0.1315, 0.3252], ["Ga", 0.6118, 0.9998, 0.6799], ["O", 0.9424, 0.6447, 0.8005], ["O", 0.7119, 0.0845, 0.7872], ["O", 0.7793, 0.0422, 0.6473], ["O", 0.4035, 0.2084, 0.4511], ["O", 0.6704, 0.9809, 0.5508], ["Ga", 0.7428, 0.6408, 0.4551], ["O", 0.9375, 0.1144, 0.8519], ["O", 0.5029, 0.2709, 0.7101], ["Ga", 0.31, 0.108, 0.3946], ["O", 0.3669, 0.2669, 0.5412], ["O", 0.1689, 0.8575, 0.8803], ["O", 0.8172, 0.5557, 0.5069], ["Ga", 0.0695, 0.9388, 0.6569], ["O", 0.8449, 0.3437, 0.824], ["Nd", 0.5867, 0.2165, 0.7934], ["Nd", 0.2706, 0.4551, 0.375], ["O", 0.4053, 0.3998, 0.6559], ["O", 0.6143, 0.4053, 0.5891], ["O", 0.3471, 0.1067, 0.8054], ["Ga", 0.7965, 0.9885, 0.3448], ["O", 0.4909, 0.0062, 0.2944], ["Nd", 0.2688, 0.4248, 0.7931], ["Nd", 0.1584, 0.4518, 0.5599], ["O", 0.4845, 0.5737, 0.8481], ["Ga", 0.5785, 0.4563, 0.7226], ["Ga", 0.6302, 0.6637, 0.3341], ["O", 0.4786, 0.4877, 0.3349], ["Nd", 0.6058, 0.3026, 0.5019], ["Ga", 0.4816, 0.6038, 0.5004], ["Ga", 0.9304, 0.3096, 0.3213], ["O", 0.5266, 0.1734, 0.8833], ["Ga", 0.8708, 0.5811, 0.3055], ["O", 0.7703, 0.701, 0.746], ["O", 0.6306, 0.8589, 0.7233], ["Ga", 0.2786, 0.2628, 0.476], ["Ga", 0.4105, 0.1157, 0.2888], ["O", 0.4591, 0.2606, 0.2479], ["Ga", 0.0882, 0.8098, 0.817], ["O", 0.1564, 0.5586, 0.8284], ["O", 0.0202, 0.5868, 0.5852], ["Ga", 0.297, 0.7182, 0.8007], ["O", 0.1591, 0.0451, 0.5141], ["Ga", 0.1732, 0.7555, 0.5952], ["O", 0.0998, 0.7566, 0.5017], ["Ga", 0.8827, 0.6268, 0.7248], ["O", 0.9091, 0.9324, 0.5672], ["O", 0.7259, 0.8239, 0.8253], ["O", 0.9831, 0.2836, 0.2562], ["Nd", 0.4399, 0.6425, 0.6658], ["O", 0.1707, 0.4692, 0.6519], ["Ga", 0.1421, 0.6475, 0.3398], ["O", 0.6329, 0.8329, 0.3178], ["O", 0.1964, 0.2087, 0.8413], ["Ga", 0.9683, 0.8284, 0.3647], ["Nd", 0.904, 0.2321, 0.4594], ["O", 0.2111, 0.2073, 0.398], ["O", 0.696, 0.4197, 0.3138], ["O", 0.1926, 0.9313, 0.4166], ["H", 0.7101, 0.6217, 0.2397], ["H", 0.9127, 0.2503, 0.23], ["H", 0.1275, 0.2912, 0.2699], ["H", 0.8556, 0.5352, 0.2157], ["H", 0.596, 0.2015, 0.9096], ["H", 0.4873, 0.6566, 0.8592], ["H", 0.099, 0.1795, 0.8497], ["H", 0.009, 0.861, 0.9051]]}, "structure_after_r2scan": {"lattice_angstrom": [[11.424, 0.0, 0.0], [-5.712, 9.894, 0.0], [0.0, 0.0, 25.374]], "sites_fractional": [["W", 0.0809, 0.5397, 0.0652], ["Se", 0.7462, 0.2056, 0.9998], ["Se", 0.7463, 0.2065, 0.1315], ["W", 0.2454, 0.8717, 0.0668], ["Se", 0.9127, 0.5398, 0.9997], ["Se", 0.9136, 0.5381, 0.1299], ["W", 0.0784, 0.0392, 0.0663], ["Se", 0.7459, 0.7062, 0.9997], ["Se", 0.7457, 0.7065, 0.1315], ["W", 0.2466, 0.3741, 0.0654], ["Se", 0.9131, 0.04, 0.9997], ["Se", 0.9123, 0.0398, 0.132], ["W", 0.4127, 0.7065, 0.0658], ["Se", 0.0794, 0.3728, 0.9992], ["Se", 0.0808, 0.3736, 0.1312], ["W", 0.4131, 0.2068, 0.0663], ["Se", 0.0802, 0.8731, 0.0013], ["Se", 0.0783, 0.8726, 0.1323], ["W", 0.5794, 0.5399, 0.0657], ["Se", 0.2454, 0.2056, 0.0004], ["Se", 0.246, 0.2072, 0.1317], ["W", 0.7464, 0.8732, 0.0656], ["Se", 0.4133, 0.5407, 0.9996], ["Se", 0.4129, 0.5397, 0.1317], ["W", 0.5795, 0.0394, 0.0659], ["Se", 0.2467, 0.7073, 0.9996], ["Se", 0.2461, 0.705, 0.1321], ["W", 0.745, 0.372, 0.0653], ["Se", 0.4104, 0.0377, 0.0007], ["Se", 0.4131, 0.04, 0.1322], ["W", 0.9121, 0.7066, 0.0658], ["Se", 0.5784, 0.3729, 0.9998], ["Se", 0.5798, 0.3736, 0.1317], ["W", 0.9133, 0.2064, 0.0657], ["Se", 0.5796, 0.8731, 0.9998], ["Se", 0.5796, 0.8728, 0.1316], ["O", 0.266, 0.0917, 0.3261], ["Nd", 0.0322, 0.2279, 0.6794], ["O", 0.4383, 0.0267, 0.5303], ["O", 0.5208, 0.8789, 0.6288], ["Ga", 0.7945, 0.187, 0.5851], ["O", 0.8199, 0.7214, 0.3413], ["Ga", 0.5607, 0.457, 0.2842], ["O", 0.4244, 0.1749, 0.623], ["O", 0.5305, 0.95, 0.3958], ["O", 0.1666, 0.1594, 0.6261], ["O", 0.5038, 0.0279, 0.7216], ["O", 0.0635, 0.7689, 0.3394], ["O", 0.2481, 0.7781, 0.6664], ["Ga", 0.6376, 0.8857, 0.4367], ["Ga", 0.076, 0.1344, 0.5597], ["Ga", 0.9115, 0.9525, 0.8431], ["O", 0.6719, 0.6749, 0.5202], ["Nd", 0.3191, 0.8304, 0.4617], ["Ga", 0.8994, 0.2232, 0.8077], ["O", 0.5115, 0.8055, 0.4905], ["O", 0.325, 0.7297, 0.3065], ["O", 0.2374, 0.6549, 0.4037], ["Ga", 0.2128, 0.1192, 0.7744], ["O", 0.7818, 0.2779, 0.527], ["O", 0.312, 0.7517, 0.5542], ["O", 0.1867, 0.9348, 0.5997], ["O", 0.0452, 0.317, 0.762], ["O", 0.9807, 0.0175, 0.3422], ["O", 0.4251, 0.568, 0.5721], ["Ga", 0.1563, 0.1686, 0.3361], ["Ga", 0.6334, 0.9157, 0.7928], ["Ga", 0.0994, 0.9195, 0.4767], ["Ga", 0.7939, 0.8538, 0.7041], ["Ga", 0.161, 0.6018, 0.6941], ["Ga", 0.3374, 0.2295, 0.6736], ["O", 0.8004, 0.0354, 0.4229], ["O", 0.5158, 0.2167, 0.3615], ["O", 0.0451, 0.3357, 0.3827], ["Nd", 0.3197, 0.1114, 0.8873], ["Ga", 0.6061, 0.2994, 0.6436], ["O", 0.9363, 0.8355, 0.4399], ["Ga", 0.6299, 0.1325, 0.3667], ["O", 0.0555, 0.4866, 0.4905], ["O", 0.2372, 0.8348, 0.7731], ["O", 0.3108, 0.6385, 0.7377], ["O", 0.6734, 0.5007, 0.4319], ["Nd", 0.8232, 0.6529, 0.6001], ["O", 0.2418, 0.26, 0.729], ["Ga", 0.3216, 0.9318, 0.7121], ["O", 0.9973, 0.5443, 0.7241], ["O", 0.9929, 0.5242, 0.3247], ["O", 0.6405, 0.6326, 0.2585], ["O", 0.6446, 0.4722, 0.7919], ["Ga", 0.4993, 0.9127, 0.5599], ["O", 0.9849, 0.2525, 0.5852], ["O", 0.9655, 0.9975, 0.6952], ["O", 0.2366, 0.0353, 0.7049], ["Ga", 0.4708, 0.4349, 0.5882], ["O", 0.5121, 0.5743, 0.7413], ["Ga", 0.3275, 0.0888, 0.5628], ["O", 0.7505, 0.519, 0.6808], ["Ga", 0.7734, 0.932, 0.5964], ["O", 0.8917, 0.6637, 0.24], ["O", 0.7143, 0.773, 0.6362], ["O", 0.4744, 0.8295, 0.8275], ["Ga", 0.6451, 0.641, 0.8007], ["Ga", 0.4852, 0.8743, 0.3223], ["Ga", 0.6666, 0.3883, 0.3821], ["O", 0.6937, 0.2049, 0.6402], ["Ga", 0.9995, 0.5202, 0.7994], ["O", 0.214, 0.3244, 0.3], ["O", 0.7323, 0.2813, 0.4137], ["O", 0.6493, 0.7362, 0.4156], ["O", 0.98, 0.7716, 0.6677], ["Ga", 0.9987, 0.5978, 0.5143], ["O", 0.9369, 0.8846, 0.9041], ["O", 0.3695, 0.4902, 0.4655], ["O", 0.0579, 0.9641, 0.7995], ["O", 0.1355, 0.2733, 0.5073], ["O", 0.7908, 0.1649, 0.3299], ["Ga", 0.6265, 0.0158, 0.6776], ["O", 0.963, 0.6658, 0.8005], ["O", 0.7244, 0.1013, 0.7844], ["O", 0.7996, 0.0641, 0.6488], ["O", 0.4331, 0.2474, 0.4535], ["O", 0.6985, 0.0078, 0.5509], ["Ga", 0.7633, 0.675, 0.4594], ["O", 0.9491, 0.1267, 0.8504], ["O", 0.5228, 0.2892, 0.7093], ["Ga", 0.3368, 0.1397, 0.3991], ["O", 0.3918, 0.2979, 0.5422], ["O", 0.1879, 0.8928, 0.8812], ["O", 0.8354, 0.5847, 0.51], ["Ga", 0.0861, 0.96, 0.6565], ["O", 0.8569, 0.3591, 0.8197], ["Nd", 0.6064, 0.2354, 0.7902], ["Nd", 0.287, 0.4799, 0.3799], ["O", 0.4327, 0.4256, 0.6573], ["O", 0.6358, 0.4296, 0.5895], ["O", 0.3696, 0.1347, 0.8021], ["Ga", 0.8177, 0.0229, 0.35], ["O", 0.5142, 0.042, 0.3002], ["Nd", 0.2823, 0.4423, 0.79], ["Nd", 0.1777, 0.4764, 0.5609], ["O", 0.4892, 0.5806, 0.8455], ["Ga", 0.5942, 0.4749, 0.7209], ["Ga", 0.6469, 0.6976, 0.3391], ["O", 0.4955, 0.5224, 0.3395], ["Nd", 0.6324, 0.3441, 0.5031], ["Ga", 0.4999, 0.6351, 0.5046], ["Ga", 0.9516, 0.343, 0.3259], ["O", 0.5501, 0.1894, 0.8795], ["Ga", 0.8924, 0.6154, 0.308], ["O", 0.7873, 0.7201, 0.7459], ["O", 0.6405, 0.8718, 0.7211], ["Ga", 0.3025, 0.295, 0.4786], ["Ga", 0.434, 0.151, 0.2934], ["O", 0.4758, 0.2945, 0.2526], ["Ga", 0.105, 0.8329, 0.8185], ["O", 0.1711, 0.5715, 0.8261], ["O", 0.0324, 0.6105, 0.5876], ["Ga", 0.3102, 0.7344, 0.7996], ["O", 0.1838, 0.0746, 0.5158], ["Ga", 0.1905, 0.7762, 0.5967], ["O", 0.1174, 0.7796, 0.5014], ["Ga", 0.9015, 0.6492, 0.7252], ["O", 0.934, 0.9589, 0.5697], ["O", 0.7319, 0.8376, 0.8216], ["O", 0.0062, 0.3222, 0.2603], ["Nd", 0.4585, 0.6613, 0.6671], ["O", 0.1906, 0.4885, 0.6515], ["Ga", 0.1639, 0.6806, 0.3433], ["O", 0.6537, 0.8681, 0.3235], ["O", 0.2137, 0.2305, 0.8404], ["Ga", 0.9801, 0.8573, 0.3677], ["Nd", 0.925, 0.2648, 0.4632], ["O", 0.2343, 0.2379, 0.4024], ["O", 0.7171, 0.4556, 0.3158], ["O", 0.2308, 0.9641, 0.4233], ["H", 0.7303, 0.6598, 0.2439], ["H", 0.9336, 0.2625, 0.2373], ["H", 0.1447, 0.3221, 0.2758], ["H", 0.9059, 0.6081, 0.215], ["H", 0.6125, 0.1952, 0.9063], ["H", 0.4936, 0.6602, 0.8612], ["H", 0.1157, 0.1981, 0.8483], ["H", 0.0136, 0.8674, 0.9031]]}, "definitions": "The barrier for holes is the channel's valence edge less the insulator's, and that for electrons is the insulator's conduction edge less the channel's. By our own rule, the glass's valence edge passes over one filled level for every 20 anions, which in oxides usually puts it 0.2 to 0.7 eV under the highest, and with nitrogen can put it further. Its conduction edge passes over up to as many empty levels that are spread over fewer than ten atoms.", "run_times": ["r²SCAN and HSE06 on the channel in our DFT code, 2 runs (3 to 12 atoms): 24 to 45 s each on 16 vCPUs (AMD EPYC, Intel Xeon).", "melt, quench and vibrations of the glass with PET-MAD, 6 runs (115 atoms): 2,088 to 3,039 s each on 4 vCPUs (AMD EPYC).", "r²SCAN relaxation of the glass in our DFT code, 6 runs (115 atoms): 258 to 354 s each on 16 vCPUs (AMD EPYC, Intel Xeon).", "levels of the glass in our DFT code, once with HSE06 and twice with dielectric-dependent PBE0, 6 runs (115 atoms): 352 to 759 s each on 16 vCPUs (AMD EPYC, Intel Xeon).", "melt and quench of the film with PET-MAD, 16 runs (147 atoms): 2,520 to 6,154 s each on 4 vCPUs (AMD EPYC).", "relaxation of the sheet on the film with PET-MAD and D3, 16 runs (183 atoms): 361 to 1,221 s each on 4 vCPUs (AMD EPYC, Intel Xeon).", "r²SCAN+rVV10 relaxation of the stack in our DFT code, 16 runs (183 atoms): 110 to 322 s each on 16 vCPUs (AMD EPYC, Intel Xeon)."]}